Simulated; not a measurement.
{"material": "amorphous SiO₂/largely crystalline HfO₂ with an oxide layer of 75% Po and 25% Ta", "family": "dipole layers between amorphous silica and largely crystalline hafnia", "design": {"dopant": "Po", "codopant": "Ta", "share": 25}, "added_cations_1e14_per_cm2": {"Po": 5.44, "Ta": 1.81}, "method": "Learned potentials made this structure. NEP89 quenched the two films, and PET-MAD relaxed them, and then, with every mass set to 25 u, melted the middle of the stack at 5000 K, held it at 3200 K for 4.5 ps, cooled it to 1400 K in 9 ps and then to 100 K, and relaxed it. r²SCAN at 500 eV (PAW, Γ point, dipole correction) then relaxed it for up to 12 steps, towards 0.12 eV/Å. Atoms tagged 0 stayed where the potentials put them, and those tagged 2 moved as one body. The undoped stacks' and crystalline oxides' values were calculated beforehand in the DFT code, with the same PAW files. A threshold shift is the vacuum step of a blank, which is the same stack with a layer of HfO₂, less this stack's.", "check_against_measurements": "This method missed its check: for six elements, differences between mean shifts were 0.32 V off, where 0.25 was allowed and predicting no change gives 0.44. That supports a large change's direction, and not its size. The other quantities are unchecked. No measured shift was compared for Po.", "limits": "There is no silicon channel, gate metal or fixed charge, and the layer was put at the interface by hand. The potentials have no explicit long-range electrostatics. PET-MAD's energies favour large dipoles more than r²SCAN's do, so it probably exaggerates differences between layers. The slab's free faces can set its gap. The melt's height is fixed by an assumed volume for each oxide, which the added thickness mostly repeats.", "note": "This is one small glass. Its step scatters from glass to glass by 0.6 to 1.2 V, depending on the layer, so only the mean of many is a prediction. A state's shares are as the DFT code divides it among the atoms, and another division would give other shares.", "zero_of_the_shifts": "The blank only adds HfO₂ to HfO₂, which should shift nothing, yet its vacuum step lies 0.26 ± 0.05 V from that of the stack with no layer, for an unknown cause. So the zero of these shifts is unsure by about that much, and those from the blank were mostly more negative than the measured ones.", "threshold_shift_of_all_cells_V": {"mean": -0.857, "standard_error": 0.063, "cells": 126, "mean_from_the_stack_with_no_layer": -0.587}, "r2SCAN": {"vacuum_step_hafnia_less_silica_eV": -1.254, "slab_gap_eV": 3.078, "highest_filled_state_shares": {"O": 0.85, "Si": 0.0, "Hf": 0.03, "Po": 0.11, "Ta": 0.01}, "lowest_empty_state_shares": {"O": 0.48, "Si": 0.01, "Hf": 0.03, "Po": 0.47, "Ta": 0.02}, "threshold_shift_V": -0.29, "largest_force_left_eV_per_angstrom": 0.229, "dopants": {"Po": {"effective_coordination_number": 4.64, "oxygen_bond_angstrom": 2.14, "share_of_its_oxygens_on_Si": 0.2, "share_of_its_oxygens_on_Hf": 0.76}, "Ta": {"effective_coordination_number": 6.51, "oxygen_bond_angstrom": 2.042, "share_of_its_oxygens_on_Si": 0.0, "share_of_its_oxygens_on_Hf": 1.0}}, "Si_O_Si_bridges": 43, "oxygens_on_one_Si": 10, "O_O_bonds": 0}, "structure_from_the_learned_potentials": {"cell_angstrom": [10.5, 10.5, 30.0], "elements": "O Si Si Si O O O Si O O O O O O O Si O O Si Si O O Si O O Si O O Si O Si O Si O Si O O O Si O O O O O Si Si O O O Si O O O O Si O O Si O O O O O Si O Si O Si Si Si O O O O O Hf O Hf O O Hf Hf Hf Hf Hf O O O Hf O O O O Hf O Hf O O O O O O O O O O O O O Hf O Hf Hf O Hf Hf O O O O Hf Hf O O O Hf O O Hf O Hf Hf Hf O O O Hf O O O O Hf O O O Po Po O O O O O O Po Ta Po O O O Po Ta O O O O Po O O O", "tags": "1110101001101010110001001000111010000111111011110110101010000101001110101111211111112121212222212212122212221221222111112111222111222211221221211111111111111111111111111", "positions_angstrom": [[1.716, 1.726, 16.919], [5.966, 8.592, 10.514], [9.701, 7.876, 12.646], [6.634, 8.382, 7.709], [3.026, 9.293, 12.03], [3.826, 2.789, 9.024], [6.449, 5.205, 13.012], [9.465, 2.589, 8.476], [0.504, 2.255, 8.013], [2.712, 9.989, 14.825], [1.194, 3.169, 10.946], [0.215, 10.23, 7.97], [6.54, 7.166, 11.062], [9.564, 5.928, 6.289], [4.438, 8.384, 9.978], [0.152, 10.073, 6.335], [3.498, 1.823, 11.344], [8.581, 2.705, 9.904], [8.408, 1.641, 6.04], [4.251, 2.934, 7.484], [5.741, 6.997, 7.711], [1.856, 7.904, 9.948], [5.97, 5.375, 7.632], [7.142, 5.053, 6.568], [0.504, 5.678, 10.616], [5.689, 0.572, 6.302], [8.088, 7.968, 7.166], [10.138, 7.206, 8.6], [1.847, 1.737, 11.376], [1.918, 4.87, 12.755], [7.268, 3.75, 10.078], [8.391, 1.663, 7.675], [4.394, 2.964, 10.561], [6.766, 9.087, 9.151], [2.854, 0.858, 6.348], [1.548, 0.157, 5.675], [4.211, 0.313, 5.632], [1.285, 0.776, 10.186], [0.392, 7.197, 10.028], [4.12, 5.535, 13.893], [8.492, 6.822, 12.774], [10.388, 2.784, 18.837], [4.09, 4.344, 11.348], [4.683, 4.481, 7.185], [0.576, 7.29, 15.137], [7.324, 6.07, 11.967], [3.406, 6.768, 11.728], [9.29, 9.297, 13.285], [3.076, 2.492, 6.422], [5.661, 5.426, 14.415], [9.892, 4.23, 12.592], [6.43, 4.784, 9.067], [0.473, 7.298, 13.504], [9.149, 4.119, 8.08], [0.726, 4.517, 11.727], [2.651, 0.53, 7.958], [7.89, 4.879, 11.039], [9.586, 7.378, 7.066], [9.504, 0.503, 5.641], [8.792, 3.213, 5.641], [6.974, 1.133, 5.451], [6.027, 2.791, 10.61], [6.045, 9.573, 6.796], [3.149, 8.105, 10.906], [5.433, 1.809, 7.338], [8.686, 4.574, 6.586], [10.042, 8.076, 11.086], [9.301, 9.674, 14.877], [3.425, 5.35, 12.45], [1.196, 0.878, 8.592], [5.935, 9.659, 11.732], [10.424, 8.464, 6.169], [8.382, 2.785, 20.882], [10.206, 7.901, 18.936], [4.69, 7.374, 17.099], [6.449, 8.291, 16.148], [10.118, 1.32, 22.734], [3.136, 4.052, 20.454], [8.004, 7.503, 17.302], [5.816, 4.78, 18.493], [5.075, 0.74, 18.4], [9.992, 4.047, 20.4], [10.19, 9.362, 20.398], [6.724, 9.105, 20.398], [6.618, 5.099, 24.122], [5.096, 8.655, 14.455], [4.869, 9.051, 24.487], [3.131, 2.366, 14.801], [4.869, 7.683, 23.016], [0.412, 3.016, 14.805], [3.114, 3.848, 22.536], [6.618, 6.566, 22.728], [10.121, 3.848, 22.539], [10.117, 5.097, 24.125], [3.116, 1.319, 22.731], [6.634, 3.587, 16.994], [4.865, 3.802, 24.487], [1.37, 9.047, 24.488], [2.984, 8.011, 18.964], [10.117, 6.567, 22.732], [8.221, 5.206, 20.187], [1.37, 3.801, 24.499], [1.367, 0.99, 24.549], [8.368, 0.994, 24.548], [6.906, 10.159, 18.513], [8.364, 6.245, 24.546], [6.625, 3.846, 22.539], [4.869, 0.992, 24.541], [4.775, 2.748, 20.908], [4.868, 2.433, 23.015], [6.625, 9.096, 22.533], [1.537, 1.135, 14.824], [1.367, 7.682, 23.014], [1.367, 6.244, 24.546], [8.368, 7.684, 23.014], [1.388, 6.634, 19.417], [5.024, 9.899, 16.883], [2.057, 7.144, 15.778], [6.645, 7.377, 19.298], [1.376, 7.982, 20.933], [10.118, 10.344, 24.119], [3.204, 9.405, 20.442], [0.013, 0.149, 18.71], [4.819, 2.344, 17.122], [3.12, 6.568, 22.732], [6.62, 10.348, 24.118], [10.12, 9.097, 22.532], [1.381, 2.601, 20.852], [6.446, 3.911, 20.384], [8.532, 7.868, 20.774], [1.367, 2.435, 23.023], [8.37, 2.437, 23.021], [3.117, 10.344, 24.118], [8.373, 3.802, 24.498], [1.338, 1.256, 12.813], [8.199, 4.842, 17.557], [3.117, 5.096, 24.123], [6.621, 1.318, 22.728], [5.044, 10.368, 20.282], [4.87, 6.244, 24.549], [8.371, 9.051, 24.489], [4.761, 6.564, 19.139], [3.117, 9.096, 22.531], [4.842, 5.259, 20.734], [7.815, 9.564, 15.44], [3.111, 3.292, 16.598], [8.349, 1.216, 18.687], [1.284, 5.184, 20.783], [9.974, 0.656, 14.978], [6.524, 2.319, 18.997], [3.072, 0.271, 18.769], [7.732, 1.89, 16.797], [10.168, 6.061, 15.68], [4.487, 10.096, 13.254], [8.557, 6.748, 18.895], [9.236, 2.697, 13.778], [5.597, 4.134, 15.398], [10.3, 5.493, 18.696], [10.381, 8.686, 15.625], [3.166, 8.77, 16.657], [1.416, 1.445, 19.178], [8.414, 10.356, 20.556], [2.809, 2.868, 18.826], [8.422, 3.88, 15.234], [4.772, 7.942, 20.86], [9.98, 4.318, 16.67], [2.991, 5.481, 18.888], [1.456, 0.042, 20.657], [6.439, 6.588, 15.186]]}, "structure_after_r2SCAN": {"cell_angstrom": [10.5, 10.5, 30.0], "elements": "O Si Si Si O O O Si O O O O O O O Si O O Si Si O O Si O O Si O O Si O Si O Si O Si O O O Si O O O O O Si Si O O O Si O O O O Si O O Si O O O O O Si O Si O Si Si Si O O O O O Hf O Hf O O Hf Hf Hf Hf Hf O O O Hf O O O O Hf O Hf O O O O O O O O O O O O O Hf O Hf Hf O Hf Hf O O O O Hf Hf O O O Hf O O Hf O Hf Hf Hf O O O Hf O O O O Hf O O O Po Po O O O O O O Po Ta Po O O O Po Ta O O O O Po O O O", "tags": "1110101001101010110001001000111010000111111011110110101010000101001110101111211111112121212222212212122212221221222111112111222111222211221221211111111111111111111111111", "positions_angstrom": [[1.757, 1.936, 16.819], [5.952, 8.619, 10.51], [9.706, 7.988, 12.555], [6.634, 8.382, 7.709], [2.925, 9.348, 11.953], [3.826, 2.789, 9.024], [6.515, 5.264, 13.001], [9.465, 2.589, 8.476], [0.504, 2.255, 8.013], [2.589, 10.26, 14.61], [1.316, 3.327, 10.777], [0.215, 10.23, 7.97], [6.48, 7.151, 11.001], [9.564, 5.928, 6.289], [4.435, 8.528, 9.913], [0.152, 10.073, 6.335], [3.505, 1.876, 11.359], [8.594, 2.702, 9.907], [8.408, 1.641, 6.04], [4.251, 2.934, 7.484], [5.741, 6.997, 7.711], [1.862, 8.074, 9.798], [5.97, 5.375, 7.632], [7.142, 5.053, 6.568], [0.641, 5.83, 10.564], [5.689, 0.572, 6.302], [8.088, 7.968, 7.166], [10.138, 7.206, 8.6], [1.843, 1.881, 11.308], [2.007, 4.947, 12.695], [7.276, 3.746, 10.061], [8.391, 1.663, 7.675], [4.414, 3.0, 10.547], [6.766, 9.087, 9.151], [2.854, 0.858, 6.348], [1.548, 0.157, 5.675], [4.211, 0.313, 5.632], [1.289, 0.841, 10.186], [0.437, 7.321, 9.973], [4.196, 5.822, 13.756], [8.524, 6.904, 12.625], [10.486, 2.972, 18.798], [4.173, 4.403, 11.318], [4.683, 4.481, 7.185], [0.54, 7.469, 15.082], [7.342, 6.106, 11.899], [3.382, 6.822, 11.519], [9.236, 9.411, 13.147], [3.076, 2.492, 6.422], [5.718, 5.702, 14.345], [9.984, 4.351, 12.425], [6.43, 4.784, 9.067], [0.46, 7.442, 13.443], [9.149, 4.119, 8.08], [0.843, 4.639, 11.622], [2.651, 0.53, 7.958], [7.897, 4.873, 11.02], [9.586, 7.378, 7.066], [9.504, 0.503, 5.641], [8.792, 3.213, 5.641], [6.974, 1.133, 5.451], [6.04, 2.779, 10.599], [6.045, 9.573, 6.796], [3.128, 8.207, 10.784], [5.433, 1.809, 7.338], [8.686, 4.574, 6.586], [10.092, 8.213, 11.012], [9.261, 9.871, 14.712], [3.491, 5.47, 12.35], [1.196, 0.878, 8.592], [5.878, 9.592, 11.813], [10.424, 8.464, 6.169], [8.473, 2.884, 20.686], [10.309, 8.085, 18.763], [4.819, 7.495, 16.977], [6.567, 8.509, 16.133], [10.207, 1.439, 22.586], [3.225, 4.207, 20.314], [8.138, 7.886, 17.21], [5.83, 4.988, 18.393], [5.198, 0.946, 18.338], [10.087, 4.286, 20.278], [10.291, 9.497, 20.268], [6.821, 9.294, 20.254], [6.707, 5.218, 23.975], [4.709, 8.789, 14.604], [4.958, 9.17, 24.34], [3.126, 2.575, 14.643], [4.958, 7.802, 22.869], [0.337, 3.252, 14.753], [3.202, 3.967, 22.389], [6.706, 6.685, 22.58], [10.21, 3.967, 22.392], [10.206, 5.216, 23.978], [3.204, 1.438, 22.584], [6.693, 3.862, 16.968], [4.954, 3.92, 24.34], [1.459, 9.166, 24.341], [3.052, 8.183, 18.773], [10.206, 6.686, 22.585], [8.267, 5.346, 20.055], [1.459, 3.919, 24.352], [1.456, 1.109, 24.402], [8.456, 1.113, 24.4], [7.024, 10.455, 18.508], [8.453, 6.364, 24.399], [6.714, 3.965, 22.392], [4.958, 1.111, 24.394], [4.87, 2.886, 20.755], [4.957, 2.552, 22.868], [6.714, 9.215, 22.386], [1.468, 1.398, 14.759], [1.456, 7.801, 22.866], [1.455, 6.363, 24.399], [8.457, 7.803, 22.867], [1.468, 6.795, 19.236], [5.184, 10.076, 16.865], [2.048, 7.376, 15.678], [6.714, 7.553, 19.15], [1.462, 8.11, 20.772], [10.207, 10.463, 23.972], [3.286, 9.54, 20.289], [0.041, 0.38, 18.633], [4.961, 2.45, 16.876], [3.208, 6.687, 22.584], [6.709, 10.466, 23.971], [10.209, 9.215, 22.385], [1.55, 2.725, 20.718], [6.473, 4.12, 20.262], [8.63, 8.004, 20.598], [1.456, 2.554, 22.876], [8.459, 2.556, 22.873], [3.206, 10.462, 23.971], [8.462, 3.921, 24.35], [1.232, 1.544, 12.74], [8.157, 5.292, 17.382], [3.206, 5.215, 23.976], [6.71, 1.437, 22.581], [5.115, 10.519, 20.19], [4.958, 6.363, 24.402], [8.46, 9.169, 24.342], [4.805, 6.776, 19.004], [3.206, 9.214, 22.384], [4.904, 5.432, 20.619], [7.743, 9.845, 15.236], [3.248, 3.437, 16.458], [8.561, 1.52, 18.841], [1.386, 5.335, 20.626], [9.909, 0.861, 14.784], [6.596, 2.582, 18.792], [3.16, 0.435, 18.642], [8.35, 2.627, 16.923], [10.216, 6.237, 15.692], [4.311, 10.196, 13.17], [8.643, 6.938, 18.734], [9.229, 2.938, 13.62], [5.56, 4.531, 15.458], [10.328, 5.664, 18.636], [10.322, 8.894, 15.497], [3.368, 8.896, 16.348], [1.551, 1.6, 19.074], [8.547, 10.511, 20.531], [2.981, 2.999, 18.685], [8.384, 4.202, 14.943], [4.836, 8.092, 20.704], [9.834, 4.404, 16.524], [3.073, 5.63, 18.732], [1.55, 0.182, 20.529], [6.527, 6.951, 14.938]]}, "run_times": ["melt and quench of 2 cells with the learned potential PET-MAD, 64 runs (169 atoms): 2,143 to 4,948 s each on 4 vCPUs (AMD EPYC, Intel Xeon).", "r²SCAN relaxation, 128 runs (169 atoms): 543 to 2,041 s each on 16 vCPUs (AMD EPYC, Intel Xeon).", "HSE06 single point, 4 runs (169 atoms): 779 to 1,603 s each on 16 vCPUs (AMD EPYC)."]}